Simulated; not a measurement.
{"formula": "Nd2MgIrO6", "space_group": "P2_1/c", "property": "altermagnetism and spin splitting", "method": {"name": "r²SCAN", "program": "our DFT code", "known_error": "Its classing of a given order agreed with a second analysis for all 137 antiferromagnets in our tests, so it is as sure as the calculated order and structure."}, "notes": ["These values belong to the calculated collinear order, which may well not be the real one, and another order would have others.", "The class leaves out the moments of the 4f electrons that are held in the core, and so holds only while those have no order of their own.", "The values leave out spin–orbit coupling.", "The remaining notes are on the crystal's structure and ground state.", "Nd is calculated as trivalent, with its 4f electrons held in the core, so their moment and levels are left out. Its PAW file is pslibrary's, regenerated with an added f projector that was set by agreement with VASP.", "The ground state's values with spin–orbit coupling are our DFT code's without it, plus the changes that VASP finds in r²SCAN, since our DFT code can't add it with our PAW files that hold 4f electrons in the core.", "The magnetic orders were compared without spin–orbit coupling, which is strong on Ir, and can change which is lowest.", "r²SCAN can choose the wrong magnetic order, or give one to a crystal that really has none."], "caution": "The crystal's structure or ground state is in some doubt; see the notes after the results.", "values": {"is_altermagnet_without_4f_moments": false, "largest_spin_moment_within_a_sphere_without_4f_moments_μB": 0.45, "best_other_order_less_best_altermagnet_meV_per_magnetic_atom": -5.5}, "structure": {"cell": {"a": 5.465, "b": 5.721, "c": 9.516, "beta": 125.29}, "sites": [["Nd", "4e", 0.2665, 0.0611, 0.7483], ["Mg", "2a", 0, 0, 0], ["Ir", "2d", 0.5, 0, 0.5], ["O", "4e", 0.1592, 0.0251, 0.2527], ["O", "4e", 0.2504, 0.7052, 0.0511], ["O", "4e", 0.3548, 0.2088, 0.0485]], "relaxed_in": "r²SCAN", "starting_structure": "a calculated one from the Materials Project"}, "ground_state": {"method": "r²SCAN", "program": "our DFT code", "energy_above_hull_meV_per_atom": 0, "magnetic_order_without_4f_moments": "antiferromagnetic", "kind_of_order_is_decided_in_this_method": false}, "notes_on_the_results": {"notes": ["In the calculated order, spins are opposed in all of the Ir–Ir pairs at 5.46 Å and in all at 5.54 Å. The real crystal's pattern can be another.", "It isn't an altermagnet, since a translation takes one spin's atoms to the other's, which makes the two spins' bands the same at every k-point. Of the orders that were searched, the best altermagnet lies 5.5 meV per Ir higher. That compares the best order of each sort on the structure and k-points of the search's rougher runs, and so leaves out what each gains by relaxing.", "The remaining notes are on the crystal's structure and ground state.", "The magnetic order is undecided, since the lowest states are too close to rank with confidence.", "The gap depends on the order: in r²SCAN and on the same k-points, another state, with a net moment of 1.0 μB per formula unit, has a gap that is 0.16 eV narrower.", "The ground state's band edges weren't searched for again with spin–orbit coupling, so its gap with that may be too wide.", "Without a U, the gap in r²SCAN of a compound with moments on an open d shell can be several times too narrow.", "Spin–orbit coupling takes the ground state's largest spin moment from 0.45 to 0.27 μB, as VASP has it in r²SCAN."]}}